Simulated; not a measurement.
{"formula": "Na4Tl3InO8", "space_group": "R-3m", "property": "refractive index and optical absorption", "method": {"name": "r²SCAN by independent particles, moved to HSE06's gap, without excitons, local fields, phonons or spin–orbit coupling", "program": "dft", "known_error": "In our tests on 54 crystals with direct gaps over 1.2 eV, it missed the refractive index measured below the gap by 3% on average, while Abbe numbers were about a quarter too high, and absorption near the edge was often only half the measured."}, "notes": ["If p, d or f levels of Tl form a band edge, spin–orbit coupling mixes them, which can brighten a weak or forbidden transition, though not one that parity forbids.", "The onsets share the error of HSE06's gap. In our tests on 31 oxides and halides of Zn, Cd, Ga, In, Ge, Sn or Sb, HSE06's gap was nearly always narrower than the measured one, by 0.55 eV on average.", "The remaining notes are on the crystal's structure and ground state.", "The gap of an oxide of Zn, Cd, In or tetravalent Sn in r²SCAN is often half the real one."], "structure": {"cell": {"a": 6.671, "c": 16.4}, "sites": [["Na", "3a", 0, 0, 0], ["Na", "9e", 0.5, 0, 0], ["Tl", "9d", 0.5, 0, 0.5], ["In", "3b", 0, 0, 0.5], ["O", "6c", 0, 0, 0.2423], ["O", "18h", 0.1612, 0.8388, 0.5738]], "relaxed_in": "r²SCAN", "starting_structure": "a calculated one from the Alexandria database"}, "values": {"refractive_index_at_long_wavelengths": 2.07, "electronic_permittivity": 4.28, "refractive_index_at_589_nm": 2.18, "refractive_index_at_589_nm_by_polarisation": {"across c": 2.22, "along c": 2.1}, "birefringence_at_long_wavelengths": 0.105, "birefringence_at_589_nm": 0.115, "abbe_number": null, "onset_of_direct_absorption_at_1_per_μm_eV": 2.8, "onset_above_band_gap_eV": 0.7, "onset_of_direct_absorption_at_10_per_μm_eV": 3.32, "direct_absorption_at_589_nm_per_μm": 0, "efficiency_of_an_ideal_solar_cell_0.5_μm_thick_by_direct_absorption_percent": 7.8}, "ground_state": {"method": "r²SCAN", "program": "dft", "energy_above_hull_meV_per_atom": 4, "magnetic_order": "none"}, "notes_on_the_results": {"notes": ["Every transition is moved up by 0.82 eV, which makes the least direct gap 2.13 eV, as in HSE06. The band gap in HSE06 is 2.10 eV, and without phonons nothing is absorbed between the two. The calculated cell is nearly 4 copies of a smaller one, whose bands it folds together, so the least direct gap here may be an indirect gap of that smaller cell.", "The transition across r²SCAN's least direct gap, at Γ in this cell's folded zone, is forbidden or nearly so: its Kane energy 2|p|²/m is under 0.01 eV. The first transition at that point whose mean Kane energy is 1 eV or more lies 0.67 eV higher.", "Direct absorption that is under 1 per μm, but can still matter in a thick piece, begins at the least direct gap of 2.13 eV.", "The polarisations' onsets lie close together: their spread, from where one reaches 1 per μm to where all do, is 0.01 eV.", "Up to 9 eV, the mean ε₂, smoothed by 0.1 eV, has peaks of 3.0 at 4.9 eV, 4.9 at 6.9 eV and 5.1 at 8.4 eV.", "The mean index rises by 0.1139 from 656 to 486 nm, for an Abbe number of 10.4, which doesn't count, since the crystal absorbs at or near those wavelengths.", "Sunlight (AM1.5G) offers 12.5 mA/cm² above the band gap of 2.10 eV, of which a film 500 nm thick on a mirror, with no reflection at its front, absorbs 4.8. With only the radiative loss of a perfect absorber with that gap, a film's efficiency would be 7.8%."]}, "run_times": {"this_property": ["HSE06 single point (16 atoms, 4×4×4 k-mesh): 24 s on 16 vCPUs (Intel Xeon).", "r²SCAN single point with independent-particle optics (16 atoms, 108 k-points, 115 bands, k·p interpolation between the k-points): 76 s on 4 vCPUs (Intel Xeon).", "r²SCAN single point with independent-particle optics (16 atoms, 108 k-points, 1 k-point for the optics, 21 empty bands): 21 s on 4 vCPUs (Intel Xeon).", "Together these used 13 vCPU-minutes."]}}